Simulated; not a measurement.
{"formula": "AgPdIrF6", "space_group": "P4_2nm", "property": "orbital make-up of the electronic states", "method": {"name": "r²SCAN, with Löwdin's projections of the states", "program": "our DFT code", "known_error": "In our tests on 61 crystals, our DFT code and VASP agreed within 0.05 eV on a centre and 1 point on a share nine times in ten, but another choice of orbitals often changes a share by 10 to 60% of itself, and typically moves a centre by 0.1 eV, or by 0.3 for an early metal's d and 0.7 for a metal's p."}, "notes": ["Our DFT code projects the states on free atoms' orbitals, made orthogonal by Löwdin's method, and our own script averages over energy, so counts and shares are approximate.", "A shell's centre is the mean energy of the middle 80% of its filled states, over all its element's atoms, and its marks are the means around their 10% and 90% points. Its count includes its share of the bonds, so a formally empty shell has one too.", "What a shell has below the lowest energy that is counted, as in the 2s bands of N, O and F, is left out, so its count can be short.", "Energies are from the valence-band top, and states are counted down to −12 eV. A shell may have gaps between its marks, so its centre is a mean and needn't be a level. Weight in a distant band can pull a mark far out, and the centre too.", "The shares of the highest filled and the lowest empty state are means over any states that are degenerate with them. Those within 0.3 eV can differ, since a flatter band nearby can outweigh that state.", "The rest of the states lies in shells that aren't named, such as most elements' outer s, or in no orbital, as between the atoms. Most metals' empty p shells aren't projected on, so their neighbours' counts and shares take in part of that weight.", "These states are calculated without spin–orbit coupling, which would split Ir 5d, and could mix or swap the make-up of the band edges.", "The remaining notes are on the crystal's structure and ground state.", "The ground state's band edges weren't searched for again with spin–orbit coupling, so its gap with that may be too wide. The ground state's two gaps alone don't show whether spin–orbit coupling has inverted the bands.", "With spin–orbit coupling a gap in r²SCAN is usually too narrow, unless the bands are inverted, so it needn't be nearer the real one than the gap without.", "r²SCAN can choose the wrong magnetic order, or give one to a crystal that really has none."], "caution": "The crystal's structure or ground state is in some doubt; see the notes after the results.", "structure": {"cell": {"a": 5.001, "c": 10.388}, "sites": [["Ag", "2a", 0, 0, 0], ["Pd", "2a", 0, 0, 0.3293], ["Ir", "2a", 0, 0, 0.6661], ["F", "4c", 0.1745, 0.1745, 0.5137], ["F", "4c", 0.1878, 0.1878, 0.8119], ["F", "4c", 0.2166, 0.2166, 0.171]], "relaxed_in": "r²SCAN", "starting_structure": "a calculated one from the Alexandria database"}, "values": {"filled_shells": {"Ag 4d": {"electrons_per_atom": 9.9, "centre_eV": -1.36, "lower_mark_eV": -3.2, "upper_mark_eV": -0.6}, "Pd 4d": {"electrons_per_atom": 8.4, "centre_eV": -2.53, "lower_mark_eV": -5.8, "upper_mark_eV": -1.6}, "Ir 5d": {"electrons_per_atom": 6.9, "centre_eV": -2.06, "lower_mark_eV": -7.1, "upper_mark_eV": -0.1}, "F 2p": {"electrons_per_atom": 5.6, "centre_eV": -5.43, "lower_mark_eV": -7.2, "upper_mark_eV": -3.0}}, "shares_within_0.3_eV_of_the_valence_band_top_percent": {"Ir 5d": 59, "F 2p": 22, "Ag 4d": 13, "Pd 4d": 4, "the rest": 2}, "shares_within_0.3_eV_of_the_conduction_band_bottom_percent": {"Pd 4d": 68, "F 2p": 16, "Ir 5d": 10, "Ag 4d": 2, "the rest": 4}, "shares_of_the_highest_filled_state_percent": {"Ir 5d": 45, "Ag 4d": 25, "F 2p": 24, "Pd 4d": 4, "the rest": 2}, "shares_of_the_lowest_empty_state_percent": {"Pd 4d": 67, "F 2p": 14, "Ir 5d": 13, "Ag 4d": 1, "the rest": 5}}, "ground_state": {"method": "r²SCAN", "program": "our DFT code", "energy_above_hull_meV_per_atom": 58, "magnetic_order": "antiferromagnetic"}, "notes_on_the_results": {"notes": ["The remaining notes are on the crystal's structure and ground state.", "Without a U, the gap in r²SCAN of a compound with moments on an open d shell can be several times too narrow."]}, "run_times": {"this_property": ["Our DFT code, r²SCAN single point with density of states (36 atoms, 54 k-points, 396-point k-mesh for the density of states, spin-polarised): 14 min on 16 vCPUs (AMD EPYC)."]}}